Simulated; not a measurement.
{"formula": "LaAuGa2", "space_group": "Cmcm", "property": "plasma frequency and Fermi velocity", "method": {"name": "r²SCAN", "program": "The DFT code and BoltzTraP2 26.3.1", "known_error": "In our tests on 28 metals, its plasma frequencies missed the measured ones by 13% in the median and were mostly too high, most of all in the magnets Fe and FeSn, at 1.7 and 2.6 times the measured."}, "notes": ["BoltzTraP2 interpolated the bands from 4184 irreducible k-points. The sums over the Fermi surface are at 300 K, without spin–orbit coupling. The plasma frequency is Drude's, unscreened. All electrons are taken to have one mean free path λ, which isn't calculated. Correlations that make electrons heavier are left out."], "caution": "The crystal's structure or ground state is in some doubt; see the notes after the results.", "values": {"plasma_frequency_eV": 3.28, "rms_fermi_velocity_1e5_m_per_s": 5.95, "resistivity_times_mean_free_path_1e-16_ohm_m2": 29.9, "lowest_plasma_frequency_eV": 3.06, "highest_plasma_frequency_eV": 3.52, "resistivity_times_mean_free_path_along_best_axis_1e-16_ohm_m2": 27.5, "resistivity_times_mean_free_path_along_worst_axis_1e-16_ohm_m2": 31.8}, "structure": {"cell": {"a": 4.73, "b": 10.566, "c": 6.71}, "sites": [["La", "4c", 0, 0.0999, 0.25], ["Au", "4c", 0, 0.8003, 0.25], ["Ga", "8f", 0, 0.3814, 0.0553]], "relaxed_in": "r²SCAN", "starting_structure": "a calculated one from the Alexandria database"}, "ground_state": {"method": "r²SCAN", "program": "dft", "energy_above_hull_meV_per_atom": 59, "magnetic_order": "none"}, "notes_on_the_results": {"notes": ["The plasma frequency is 3.52 eV along c, 3.24 along b and 3.06 along a, with a root mean square of 3.28. On their own k-mesh, these sums have 0.24 states per eV and atom at the Fermi level.", "The resistivity times λ is 27.5 × 10⁻¹⁶ Ω m² along c, 30.8 along b and 31.8 along a, with a harmonic mean of 29.9.", "The remaining notes are on the crystal's structure and ground state.", "Another structure of this formula, one from Alexandria in space group Cmcm too but with its atoms arranged differently, lies 50 meV per atom below the crystal."]}, "run_times": {"this_property": ["r²SCAN single point with band energies (8 atoms, 300 k-points, bands at 90 k-points): 34 s on 4 vCPUs (Intel Xeon).", "r²SCAN single point with band energies, 10 runs (8 atoms, 300 k-points): from 9 s (bands at 548 k-points) to 47 s (bands at 320 k-points) on 16 vCPUs, summing to 3.1 min.", "BoltzTraP2, band interpolation and Boltzmann transport, 4 runs (8 atoms): from 5 s (5 bands, 90 irreducible k-points) to 16 s (6 bands, 1,540 irreducible k-points) on 4 vCPUs (AMD EPYC), summing to 34 s.", "BoltzTraP2, band interpolation and Boltzmann transport (8 atoms, 6 bands, 4,184 irreducible k-points): 72 s on 32 vCPUs (AMD EPYC).", "Together these used 93 vCPU-minutes."]}}